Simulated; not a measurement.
{"formula": "Mg8B5N10I", "space_group": "Imma", "property": "point defect", "of": {"defect": "B on N's site", "site": ["N", "16j", 0.1431, 0.1152, 0.0972]}, "method": {"name": "HSE06 supercell at one k-point, with the atoms held where r²SCAN left them after a search in PBEsol, and corrected for its size", "program": "VASP 6.6.1, with our DFT code for the band gap and the permittivities, and pydefect 0.10.1 for the correction"}, "notes": ["VASP then ran HSE06 on seven of the defect's structures and on the perfect cell, with the atoms held. Those are the states that were stable in r²SCAN or might become so, and the hybrid hasn't tested any other charge. The valence-band top is the perfect cell's highest level, moved by r²SCAN's step from its k-point to the true top, and the gap of 3.9 eV is HSE06's by our DFT code. These values leave out spin–orbit coupling, which hardly changes the ground state's gap.", "The remaining notes are on the crystal's structure and ground state.", "The gap in r²SCAN is typically 20 to 30% too narrow, by our tests."], "caution": "Some of these results are doubtful; see the notes after them.", "structure": {"cell": {"a": 9.347, "b": 13.526, "c": 11.18}, "sites": [["Mg", "8f", 0.2487, 0, 0], ["Mg", "8g", 0.25, 0.0657, 0.25], ["Mg", "8g", 0.25, 0.6452, 0.25], ["Mg", "8i", 0.2039, 0.25, 0.0252], ["B", "4e", 0, 0.25, 0.8463], ["B", "8h", 0, 0.0443, 0.6481], ["B", "8h", 0, 0.1138, 0.0994], ["N", "8i", 0.1425, 0.25, 0.8492], ["N", "16j", 0.1424, 0.0432, 0.65], ["N", "16j", 0.1431, 0.1152, 0.0972], ["I", "4e", 0, 0.25, 0.4031]], "relaxed_in": "r²SCAN", "starting_structure": "a measured one from the Crystallography Open Database"}, "values": {"host_band_gap_eV": 3.93, "stable_charges": null, "transition_levels": [{"charges": "+4/+3", "above_valence_band_eV": 0.57, "below_conduction_band_eV": 3.36}, {"charges": "+3/+1", "above_valence_band_eV": null, "below_conduction_band_eV": null}, {"charges": "+1/0", "above_valence_band_eV": 2.02, "below_conduction_band_eV": 1.92}, {"charges": "0/-1", "above_valence_band_eV": 2.89, "below_conduction_band_eV": 1.04}]}, "ground_state": {"method": "r²SCAN", "program": "our DFT code", "energy_above_hull_meV_per_atom": 13, "magnetic_order": "none"}, "notes_on_the_results": {"notes": ["Charges from +4 to −2 were calculated, in a supercell of 96 atoms whose images lie 9.9 Å apart. There, at one mean-value k-point, away from Γ, VASP relaxed 23 defect structures with PBEsol, and then, with r²SCAN, the best at each charge that the defect held. A relaxation stops, often at its first step in the second functional, once it is predicted to gain under 4 meV more in the first or 8 meV in the second, and that gain is counted. One that runs out of steps may have up to 50 meV left. The size correction (after Kumagai and Oba) uses a static permittivity of 5.2 to 7.2 by axis. Of three sites it is on the one that is lowest at a charge of −2, by 0.41 and 0.46 eV in PBEsol. Its other charges were started only there, and on another site its levels may differ.", "At a charge of +2 it was run only without spin, between two states that have spin. So a lower state there may have been missed, and the level that skips it isn't settled.", "As the Fermi level rises through the gap, the defect's charge seems to go from +4 to +3, then +1, then 0, then −1. (+4/+3) lies 0.57 eV above the valence-band top and 3.36 eV below the conduction-band bottom. (+3/+1) isn't settled, and came out 1.32 eV above the valence-band top and 2.61 eV below the conduction-band bottom. It takes more than one electron at once, but there the charge +2 lies 0.01 eV higher, so near that a negative U isn't shown. (+1/0) lies 2.02 eV above the valence-band top and 1.92 eV below the conduction-band bottom. (0/−1) lies 2.89 eV above the valence-band top and 1.04 eV below the conduction-band bottom.", "Counting from the valence-band top, the study from r²SCAN's energies, in the same gap, has (+4/+3) at 0.46 eV; (+3/+1) at 1.28 eV; (+1/0) at 1.90 eV; (0/−1) at 2.92 eV.", "At a charge of −1, with one unpaired electron and 58% of the atoms' spin on one B, it has 1 B at 1.54 Å and 3 Mg at 2.21 to 2.28 Å, where N had 1 B at 1.34 Å and 3 Mg at 2.07 to 2.14 Å. At a charge of 0, with two unpaired electrons and 60% of the atoms' spin on one B, it has 1 B at 1.57 Å and 3 Mg at 2.29 to 2.39 Å, where N had 1 B at 1.34 Å and 3 Mg at 2.07 to 2.14 Å. At a charge of +1, with one unpaired electron and 44% of the atoms' spin on one B, it has 1 N at 1.56 Å and 2 B at 1.57 to 1.81 Å, where N had 1 B at 1.34 Å and 2 Mg at 2.08 Å (of which 2 Mg are now 2.49 to 3.55 Å away), and lies 1.5 Å off the site, and one Mg atom has moved 1.1 Å away from the defect's site. At a charge of +3, with one unpaired electron and 48% of the atoms' spin on one B, it has 2 N at 1.51 to 1.58 Å and 1 B at 1.73 Å, where N had 1 B at 1.34 Å and 2 Mg at 2.08 Å (of which 2 Mg are now 2.54 to 3.72 Å away), and lies 1.8 Å off the site, and 2 Mg atoms have moved 0.9 to 1.1 Å away from the defect's site. At a charge of +4, it has 2 N at 1.44 to 1.49 Å, where N had 1 B at 1.34 Å and 2 Mg at 2.08 Å (of which 2 Mg are now 2.74 to 3.92 Å away and 1 B is now 1.79 Å away), and lies 1.9 Å off the site, and 2 Mg atoms have moved 0.9 to 1.2 Å away from the defect's site.", "No charge more positive than +4 was calculated, though it may reach one, so a level may be missing. Each charge's spin was chosen at a k-point that splits degenerate levels, and in PBEsol unless another came close there, so a higher one may be the true one. Only the nearest neighbours are listed, so longer bonds may be left out.", "In the study in r²SCAN, the last hole at a charge of +4 is bound hardly more deeply, if at all, than one that traps itself in the perfect crystal, which gains 0.33 eV with its self-interaction avoided. So it may belong or pass to the host, and that charge may not be stable. HSE06 often makes so wide a gap too narrow, by a few tenths of an eV or, in the widest, by over 2 eV, so levels may lie further from one edge or both than is given, and one just inside the true gap may be missed."], "on_the_method": {"known_error": "This sort of defect wasn't checked systematically, but donors' levels deeper than 0.1 eV were 0.3 eV from measured ones on average, and anion vacancies' 0.5 eV."}}, "run_times": {"this_property": ["Our DFT code, HSE06 single point (48 atoms, 2×2×2 k-mesh): 2.1 min on 16 vCPUs (Intel Xeon).", "Our DFT code, r²SCAN single point with band energies (48 atoms, 3×3×3 k-mesh, bands at 4 k-points): 8 s on 16 vCPUs (AMD EPYC).", "Our DFT code, r²SCAN DFPT Γ-point phonons, permittivity and Born charges with their ground state (48 atoms, 16 k-points, further k-points of its own for the field's response): 1.8 min on 16 vCPUs (AMD EPYC).", "pydefect, finite-size charge corrections, 31 runs: 2 to 4 s each on 4 vCPUs, summing to 91 s.", "Its runs, timed or not, include those on the perfect crystal, and the semilocal search for the defect's structures."]}}